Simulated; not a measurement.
{"formula": "SrCa6Ir", "space_group": "C2/c", "property": "vacancy", "of": {"defect": "Sr vacancy", "charge": 0}, "method": {"name": "r²SCAN supercell, relaxed in a fixed cell", "program": "dft", "known_error": "In 25 pure metals the vacancy's energy was 0.3 eV from the measured one on average and up to 1.1 eV off; no alloy or metallic compound was checked, and of magnetic compounds only two oxides, whose O vacancies were 0.3 and 0.9 eV too high."}, "notes": ["It is in a supercell of 48 atoms that repeats every 12.5 Å.", "In the compound the chemical potential of Sr is at most its element's, and wherever it is lower, the vacancy costs less by as much.", "The values leave out spin–orbit coupling."], "caution": "Some of these results are doubtful; see the notes after them.", "structure": {"cell": {"a": 13.891, "b": 6.966, "c": 13.726, "beta": 102.12}, "sites": [["Sr", "4e", 0, 0.0859, 0.25], ["Ca", "8f", 0.0776, 0.4084, 0.8974], ["Ca", "8f", 0.1506, 0.0748, 0.5371], ["Ca", "8f", 0.2137, 0.4167, 0.1718], ["Ir", "4c", 0.25, 0.25, 0]], "relaxed_in": "r²SCAN", "starting_structure": "a calculated one from the Alexandria database"}, "values": {"formation_energy_with_its_atom_put_in_its_element_eV": 0.87, "the_same_with_no_atom_moved_eV": 0.91, "element_as": "fcc Sr (space group Fm-3m, ferromagnetic in r²SCAN, unlike the real metal; the moments lower that metal by about 8 meV per Sr atom)", "change_of_net_moment_muB": null}, "ground_state": {"method": "r²SCAN", "program": "dft", "energy_above_hull_meV_per_atom": 21, "magnetic_order": "none"}, "notes_on_the_results": {"notes": ["Relaxing moves the nearest atoms: 12 Ca by 0.05 Å inwards on average.", "A learned potential (PET-OMat) gave DFT its first guess, and found no other low minimum by pushing the atoms around this vacancy.", "It came out with a moment of 1.3 μB, which isn't settled, since r²SCAN gives false moments to some non-magnetic metals.", "The remaining notes are on the crystal's structure and ground state.", "No moments are counted, by the atomic spheres and the net moment, but the run that gives the ground state's energy is spin-polarised, which the real crystal may not be. Its spin density's absolute value adds up to 0.12 μB per atom. Other results here may be for a state without spin."]}, "run_times": {"this_property": ["The learned potential PET-OMat, relaxations of a supercell with a vacancy (47 atoms, 1 defect position): 30 s on 16 vCPUs (AMD EPYC).", "r²SCAN relaxation in a fixed cell, 3 runs (8 k-points): from 46 s (48 atoms, 3 steps) to 3.2 min (47 atoms, spin-polarised, 2 steps) on 16 vCPUs (AMD EPYC), summing to 5.5 min.", "r²SCAN single point, 5 runs: from 70 s (16 atoms, 252 k-points) to 22 min (47 atoms, 84 k-points, spin-polarised) on 16 vCPUs (AMD EPYC), summing to 36 min.", "r²SCAN single point (16 atoms, 24 k-points): 20 s on 4 vCPUs (AMD EPYC).", "Together these used 11 vCPU-hours.", "Its runs, timed or not, include those on the perfect crystal, but not any shared ones behind its element's energy."]}}